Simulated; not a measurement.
{"formula": "Sr14Sn3P12", "space_group": "R3", "property": "band gap under pressure", "method": {"name": "r²SCAN+rVV10, from cells of slightly less and more volume with the shape and atoms relaxed, at 0 K", "program": "dft", "known_error": "In our tests of r²SCAN on nine mostly stiff crystals without moments, the gap's dE/d ln V was on average 1.0 eV from the measured one and its dE/dP 7 meV per GPa, though a soft crystal's error per GPa can be many times that."}, "notes": ["The slopes leave out spin–orbit coupling, which can change them.", "The remaining notes are on the crystal's structure and ground state.", "The gap in r²SCAN+rVV10 is typically 20 to 30% too narrow, by our tests."], "caution": "Some of these results are doubtful; see the notes after them.", "values": {"gap_slope_with_pressure_meV_per_GPa": 6.3, "gap_slope_with_log_volume_eV": -0.29, "least_direct_gap_slope_with_log_volume_eV": -0.11, "hydrostatic_bulk_modulus_GPa": 45.9}, "structure": {"cell": {"a": 12.744, "c": 16.995}, "sites": [["Sr", "3a", 0, 0, 0], ["Sr", "3a", 0, 0, 0.2118], ["Sr", "9b", 0.0399, 0.4432, 0.8239], ["Sr", "9b", 0.0445, 0.5955, 0.0867], ["Sr", "9b", 0.0445, 0.5937, 0.5816], ["Sr", "9b", 0.0697, 0.4749, 0.3408], ["Sn", "3a", 0, 0, 0.3988], ["Sn", "3a", 0, 0, 0.565], ["Sn", "3a", 0, 0, 0.7926], ["P", "9b", 0.161, 0.71, 0.7677], ["P", "9b", 0.1689, 0.465, 0.0084], ["P", "9b", 0.1701, 0.7183, 0.2617], ["P", "9b", 0.1722, 0.4582, 0.5268]], "relaxed_in": "r²SCAN+rVV10", "starting_structure": "a guess, made by putting other elements into another crystal's structure, and relaxing or resizing it with learned potentials"}, "ground_state": {"method": "r²SCAN+rVV10", "program": "dft", "energy_above_hull_meV_per_atom": 0, "band_gap_eV": 1.37, "band_gap_with_spin_orbit_eV": 1.37, "magnetic_order": "none"}, "notes_on_the_results": {"notes": ["With 2% less and more volume (steps of 0.02 in ln V), and the shape and atoms relaxed, the pressure changes by +0.96 and −0.87 GPa, which is a bulk modulus of 45.9 GPa. Each 1% of volume changes a by 0.28% and c by 0.43%.", "The r²SCAN+rVV10 gap changes by +5 meV when squeezed and by −7 meV when stretched, so dE/d ln V is −0.29 eV and dE/dP is 6.3 meV per GPa.", "The least direct gap changes by +1 meV when squeezed and by −4 meV when stretched, so its dE/d ln V is −0.11 eV and its dE/dP is 2.5 meV per GPa. The two sides differ, so that slope is rough.", "A slope of under 1 eV in the volume is within the method's error, so even its sign is unsure."]}, "run_times": {"this_property": ["r²SCAN+rVV10 relaxation in a fixed cell, 5 runs (29 atoms, 54 k-points): from 24 s (1 step) to 62 s (5 steps) on 16 vCPUs (AMD EPYC), summing to 3.7 min.", "r²SCAN+rVV10 single point with band energies, 3 runs (29 atoms, 3×3×3 k-mesh): from 19 s (bands at 13 k-points) to 37 s (bands at 31 k-points) on 16 vCPUs (AMD EPYC), summing to 77 s.", "Together these used 80 vCPU-minutes."]}}